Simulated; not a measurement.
{"formula": "LiMg2ReH6", "space_group": "R-3m", "property": "effective masses", "method": {"name": "r²SCAN without spin–orbit coupling or phonons, as the bare bands' conductivity masses, averaged over each edge's carriers at 300 K", "program": "The DFT code and BoltzTraP2 26.3.1", "known_error": "In our tests against HSE06 with spin–orbit coupling, r²SCAN's mean masses were 8% off for the electrons of 12 semiconductors and 13% off for the holes of nine, which were mostly too light."}, "notes": ["A carrier's mass is the harmonic mean over directions.", "The distance to the next band is the least at one k-point, among the states within 0.1 eV of the edge.", "Spin–orbit coupling on its heavy atoms can change the masses markedly.", "Values are capped at 50 mₑ. A heavier mass is only rough, and the interpolation's noise can make it far too light.", "Coordinates of k are in the reciprocal axes of the conventional cell.", "The remaining notes are on the crystal's structure and ground state.", "The gap in r²SCAN is typically 20 to 30% too narrow, by our tests.", "With spin–orbit coupling a gap in r²SCAN is usually too narrow, so it needn't be nearer the real one than the gap without."], "structure": {"cell": {"a": 4.76, "c": 29.727}, "sites": [["Li", "6c", 0, 0, 0.0861], ["Mg", "6c", 0, 0, 0.186], ["Mg", "6c", 0, 0, 0.3526], ["Re", "3a", 0, 0, 0], ["Re", "3b", 0, 0, 0.5], ["H", "18h", 0.1619, 0.8381, 0.5377], ["H", "18h", 0.1643, 0.8357, 0.9627]], "relaxed_in": "r²SCAN", "starting_structure": "a calculated one from the Alexandria database"}, "values": {"electron_mass_mₑ": 2.2, "electron_masses_by_direction_mₑ": {"in the ab plane": 1.6, "along c": 5.8}, "electron_density_of_states_mass_mₑ": 11, "effective_density_of_conduction_states_at_300_K_per_cm3": 8.7e+20, "conduction_bottom_at": "near k = (0.24, 0.24, 0)", "distance_to_the_next_conduction_band_eV": 0.06, "hole_mass_mₑ": 2.9, "hole_masses_by_direction_mₑ": {"in the ab plane": 2.0, "along c": "over 50"}, "hole_density_of_states_mass_mₑ": 8.5, "effective_density_of_valence_states_at_300_K_per_cm3": 6.2e+20, "valence_top_at": "zone-boundary point k = (0.5, 0, 0.5)", "distance_to_the_next_valence_band_eV": 0.04}, "ground_state": {"method": "r²SCAN", "program": "dft", "energy_above_hull_meV_per_atom": 62, "magnetic_order": "none"}, "notes_on_the_results": {"notes": ["Holes, whose edge lies at the zone-boundary point k = (0.5, 0, 0.5): 1.98 mₑ in the ab plane and 68 along c, with a harmonic mean of 2.92. Their density-of-states mass, with all bands and valleys, is 8.49 mₑ. At the edge's own wavevector, the next band lies 0.15 eV lower. Among the states within 0.1 eV of the edge, that vertical distance falls to about 0.04 eV."]}, "run_times": {"this_property": ["r²SCAN single point with band energies, 2 runs (20 atoms, 50 k-points): 7 s (bands at 2 k-points) and 13 s (bands at 42 k-points) on 4 vCPUs (Intel Xeon).", "r²SCAN single point with band energies, 4 runs (20 atoms, 50 k-points): from 11 s (bands at 231 k-points) to 13 s (bands at 260 k-points) on 16 vCPUs (Intel Xeon), summing to 47 s.", "BoltzTraP2, band interpolation and Boltzmann transport (20 atoms, 6 bands, 493 irreducible k-points): 6 s on 4 vCPUs (AMD EPYC).", "Together these used 14 vCPU-minutes."]}}